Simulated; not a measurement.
{"material": "CuPd(110) on MoO₂(100) (tugarinovite structure)", "family": "metal films on metallic oxides", "design": {"metal": "CuPd(110)", "substrate": "MoO2(100)"}, "interface": "CuPd(110) on MoO₂(100) (tugarinovite structure)", "metal_structure": "caesium chloride", "model": "A clean film on a clean face, at 0 K. It is strained to a common cell with at least six of its atoms to a layer, and never to a smaller one or a multiple of that, even where the two lattices match, so it usually meets the face at many different sites. The work of adhesion is the work to part them, or twice the metal's surface energy if that is less. The contact angle follows from it by the Young–Dupré equation.", "method": "r²SCAN+rVV10 with PAW at 450 eV, in the DFT code. The learned potential PET-MAD searched for the face's reconstruction and the film's placing, and DFT relaxed the lowest that it found, with the ceramic's lower half held and the film's outer layers rigid. There is no dipole correction. Each material's crystal and surface energy, and an insulator's band edges, were calculated once beforehand, and aren't among this design's timed runs.", "check_against_measurements": {"summary": "No measurement of wetting was found for these crystals, so the values are unchecked. On insulating oxides and halides, the same method's changes were 0.73 J/m² off, against 0.84 for predicting none.", "properties": {}}, "known_limit": "There is no Hubbard U, and no spin unless the metal is a magnet, so the oxide's metal ions at the cut face may be poorly described.", "warnings": ["The film is perfectly ordered, and none of its elements is let gather at a face. Its contact angle is only formal."], "work_of_adhesion_J_per_m2": 1.67, "work_to_part_J_per_m2": 1.67, "work_to_part_before_sides_relax_J_per_m2": 1.96, "work_to_part_by_PET_MAD_J_per_m2": 1.17, "given_back_as_sides_relax_J_per_m2": {"film": 0.05, "ceramic": 0.24}, "contact_angle_degrees": 98, "metal_surface_energy_J_per_m2": 1.95, "ceramic_surface_energy_mean_of_both_faces_J_per_m2": 1.7, "first_layer_above_highest_ceramic_atom_angstrom": 1.85, "first_layer_to_nearest_ceramic_atom": {"Cu–O": {"least_angstrom": 1.93, "mean_angstrom": 2.45, "film_atoms": 9, "film_atoms_near_the_least": 5, "near_means_within_angstrom": 0.35}, "Cu–Mo": {"least_angstrom": 2.72, "mean_angstrom": 2.95, "film_atoms": 9, "film_atoms_near_the_least": 8, "near_means_within_angstrom": 0.35}, "Pd–O": {"least_angstrom": 2.07, "mean_angstrom": 2.51, "film_atoms": 9, "film_atoms_near_the_least": 5, "near_means_within_angstrom": 0.35}, "Pd–Mo": {"least_angstrom": 2.69, "mean_angstrom": 2.96, "film_atoms": 9, "film_atoms_near_the_least": 6, "near_means_within_angstrom": 0.35}}, "in_the_top_angstrom_of_a_cell_of_the_bare_face": "2 O and 2 Mo", "area_angstrom2": 109.4, "film_principal_strains": [0.0083, -0.0306], "angle_as_laid_between_film_shortest_in_plane_bond_and_face_shortest_repeat_degrees": 30.0, "k_mesh": [3, 2, 1], "crystals": ["MoO₂ is indexed in P21/c, with a = 5.522 Å, b = 4.864 Å, c = 5.625 Å, β = 120.2°, as DFT relaxed it. It started from the Materials Project's entry mp-559140, which PET-MAD relaxed first.", "CuPd is indexed in Pm-3m, with a = 2.966 Å, as DFT relaxed it. It started from the Crystallography Open Database's entry 9008813, which PET-MAD relaxed first."], "structure_relaxed_by_PET_MAD": {"cell_angstrom": [[-9.727, 0.0, 0.0], [-4.864, -11.25, 0.0], [0.0, 0.0, 27.639]], "elements": ["O", "O", "O", "O", "O", "O", "O", "O", "Mo", "Mo", "Mo", "Mo", "Mo", "Mo", "Mo", "Mo", "O", "O", "O", "O", "O", "O", "O", "O", "O", "O", "O", "O", "O", "O", "O", "O", "Mo", "Mo", "Mo", "Mo", "Mo", "Mo", "Mo", "Mo", "O", "O", "O", "O", "O", "O", "O", "O", "O", "O", "O", "O", "O", "O", "O", "O", "Mo", "Mo", "Mo", "Mo", "Mo", "Mo", "Mo", "Mo", "O", "O", "O", "O", "O", "O", "O", "O", "O", "O", "O", "O", "O", "O", "O", "O", "Mo", "Mo", "Mo", "Mo", "Mo", "Mo", "Mo", "Mo", "O", "O", "O", "O", "O", "O", "O", "O", "Pd", "Pd", "Pd", "Pd", "Pd", "Pd", "Pd", "Pd", "Pd", "Cu", "Cu", "Cu", "Cu", "Cu", "Cu", "Cu", "Cu", "Cu", "Pd", "Pd", "Pd", "Pd", "Pd", "Pd", "Pd", "Pd", "Pd", "Cu", "Cu", "Cu", "Cu", "Cu", "Cu", "Cu", "Cu", "Cu", "Pd", "Pd", "Pd", "Pd", "Pd", "Pd", "Pd", "Pd", "Pd", "Cu", "Cu", "Cu", "Cu", "Cu", "Cu", "Cu", "Cu", "Cu", "Pd", "Pd", "Pd", "Pd", "Pd", "Pd", "Pd", "Pd", "Pd", "Cu", "Cu", "Cu", "Cu", "Cu", "Cu", "Cu", "Cu", "Cu"], "positions_angstrom": [[-8.379, -3.522, 5.5], [-3.515, -3.522, 5.5], [-8.379, -9.148, 5.5], [-13.243, -9.148, 5.5], [-8.644, -0.71, 5.5], [-3.781, -0.71, 5.5], [-8.644, -6.335, 5.5], [-3.781, -6.335, 5.5], [-7.446, -1.902, 6.249], [-2.582, -1.902, 6.249], [-7.446, -7.527, 6.249], [-12.31, -7.527, 6.249], [-9.577, -4.714, 6.249], [-4.713, -4.714, 6.249], [-9.577, -10.34, 6.249], [-4.713, -10.34, 6.249], [-5.938, -3.177, 6.699], [-10.801, -3.177, 6.699], [-5.938, -8.802, 6.699], [-10.801, -8.802, 6.699], [-6.222, -0.364, 6.699], [-1.358, -0.364, 6.699], [-6.222, -5.99, 6.699], [-11.085, -5.99, 6.699], [-8.358, -2.34, 7.858], [-3.494, -2.34, 7.858], [-8.358, -7.965, 7.858], [-3.494, -7.965, 7.858], [-8.666, -5.152, 7.859], [-3.802, -5.152, 7.859], [-8.666, -10.777, 7.859], [-13.53, -10.777, 7.859], [-7.222, -0.769, 8.401], [-2.358, -0.769, 8.401], [-7.222, -6.394, 8.401], [-12.085, -6.394, 8.401], [-4.938, -3.582, 8.402], [-9.802, -3.582, 8.402], [-4.938, -9.207, 8.402], [-9.802, -9.207, 8.402], [-5.816, -1.909, 9.159], [-0.953, -1.909, 9.159], [-5.816, -7.534, 9.159], [-10.68, -7.534, 9.159], [-6.343, -4.721, 9.159], [-11.207, -4.721, 9.159], [-6.343, -10.347, 9.159], [-11.207, -10.347, 9.159], [-8.244, -0.736, 10.212], [-3.378, -0.737, 10.211], [-8.249, -6.359, 10.217], [-3.383, -6.357, 10.213], [-8.782, -3.545, 10.211], [-3.918, -3.545, 10.212], [-8.786, -9.171, 10.208], [-13.648, -9.174, 10.208], [-7.346, -4.668, 11.002], [-2.479, -4.669, 11.008], [-7.338, -10.288, 10.988], [-12.204, -10.289, 10.999], [-9.681, -1.851, 10.998], [-4.809, -1.846, 11.001], [-9.695, -7.478, 11.003], [-4.824, -7.475, 10.997], [-5.901, -0.277, 11.532], [-1.032, -0.27, 11.538], [-5.909, -5.889, 11.541], [-10.78, -5.896, 11.559], [-6.25, -3.086, 11.557], [-1.388, -3.089, 11.554], [-6.27, -8.705, 11.527], [-11.145, -8.698, 11.529], [-8.356, -5.09, 12.65], [-3.495, -5.094, 12.652], [-8.346, -10.726, 12.597], [-13.218, -10.727, 12.615], [-8.656, -2.266, 12.638], [-3.794, -2.276, 12.639], [-8.694, -7.921, 12.645], [-3.826, -7.909, 12.63], [-7.234, -3.487, 13.228], [-2.378, -3.505, 13.238], [-7.245, -9.131, 13.23], [-12.119, -9.124, 13.254], [-4.896, -0.668, 13.246], [-9.775, -0.68, 13.24], [-4.93, -6.322, 13.231], [-9.775, -6.326, 13.24], [-5.963, -4.756, 13.924], [-10.759, -4.718, 13.916], [-5.914, -10.353, 13.838], [-10.772, -10.338, 13.775], [-6.192, -1.925, 13.873], [-1.361, -1.926, 13.84], [-6.26, -7.548, 13.79], [-11.13, -7.546, 13.852], [-18.008, -11.51, 15.741], [-16.276, -7.73, 15.872], [-19.445, -15.409, 15.792], [-15.192, -12.874, 15.839], [-13.516, -9.072, 15.754], [-12.0, -5.181, 15.816], [-10.882, -10.303, 15.867], [-9.155, -6.62, 15.853], [-12.597, -13.977, 15.858], [-17.454, -13.962, 15.836], [-15.763, -10.301, 15.78], [-14.023, -6.62, 15.846], [-14.57, -15.413, 15.601], [-13.098, -11.527, 15.72], [-11.42, -7.692, 15.786], [-20.066, -12.921, 15.752], [-18.392, -9.064, 15.732], [-16.868, -5.197, 15.685], [-18.748, -13.41, 17.926], [-17.072, -9.669, 17.909], [-15.477, -5.914, 17.913], [-15.997, -14.682, 17.902], [-14.409, -10.923, 17.896], [-12.737, -7.176, 17.945], [-11.69, -12.165, 17.902], [-10.062, -8.426, 17.902], [-8.452, -4.66, 17.863], [-16.58, -12.173, 17.893], [-14.904, -8.419, 17.918], [-13.308, -4.665, 17.938], [-13.87, -13.4, 17.973], [-12.24, -9.672, 17.93], [-10.596, -5.923, 17.902], [-19.242, -10.917, 17.937], [-17.615, -7.179, 17.987], [-20.878, -14.677, 17.888], [-17.899, -11.54, 20.042], [-16.278, -7.79, 20.042], [-19.52, -15.29, 20.042], [-15.197, -12.79, 20.042], [-13.576, -9.04, 20.042], [-11.954, -5.29, 20.042], [-10.874, -10.29, 20.042], [-9.252, -6.54, 20.042], [-12.495, -14.04, 20.042], [-17.359, -14.04, 20.042], [-15.737, -10.29, 20.042], [-14.116, -6.54, 20.042], [-14.657, -15.29, 20.042], [-13.035, -11.54, 20.042], [-11.414, -7.79, 20.042], [-20.061, -12.79, 20.042], [-18.439, -9.04, 20.042], [-16.818, -5.29, 20.042], [-18.71, -13.415, 22.139], [-17.088, -9.665, 22.139], [-15.467, -5.915, 22.139], [-16.008, -14.665, 22.139], [-14.386, -10.915, 22.139], [-12.765, -7.165, 22.139], [-11.684, -12.165, 22.139], [-10.063, -8.415, 22.139], [-8.442, -4.665, 22.139], [-16.548, -12.165, 22.139], [-14.927, -8.415, 22.139], [-13.306, -4.665, 22.139], [-13.846, -13.415, 22.139], [-12.225, -9.665, 22.139], [-10.604, -5.915, 22.139], [-19.25, -10.915, 22.139], [-17.629, -7.165, 22.139], [-20.871, -14.665, 22.139]]}, "structure_relaxed_by_DFT": {"cell_angstrom": [[-9.727, 0.0, 0.0], [-4.864, -11.25, 0.0], [0.0, 0.0, 27.639]], "elements": ["O", "O", "O", "O", "O", "O", "O", "O", "Mo", "Mo", "Mo", "Mo", "Mo", "Mo", "Mo", "Mo", "O", "O", "O", "O", "O", "O", "O", "O", "O", "O", "O", "O", "O", "O", "O", "O", "Mo", "Mo", "Mo", "Mo", "Mo", "Mo", "Mo", "Mo", "O", "O", "O", "O", "O", "O", "O", "O", "O", "O", "O", "O", "O", "O", "O", "O", "Mo", "Mo", "Mo", "Mo", "Mo", "Mo", "Mo", "Mo", "O", "O", "O", "O", "O", "O", "O", "O", "O", "O", "O", "O", "O", "O", "O", "O", "Mo", "Mo", "Mo", "Mo", "Mo", "Mo", "Mo", "Mo", "O", "O", "O", "O", "O", "O", "O", "O", "Pd", "Pd", "Pd", "Pd", "Pd", "Pd", "Pd", "Pd", "Pd", "Cu", "Cu", "Cu", "Cu", "Cu", "Cu", "Cu", "Cu", "Cu", "Pd", "Pd", "Pd", "Pd", "Pd", "Pd", "Pd", "Pd", "Pd", "Cu", "Cu", "Cu", "Cu", "Cu", "Cu", "Cu", "Cu", "Cu", "Pd", "Pd", "Pd", "Pd", "Pd", "Pd", "Pd", "Pd", "Pd", "Cu", "Cu", "Cu", "Cu", "Cu", "Cu", "Cu", "Cu", "Cu", "Pd", "Pd", "Pd", "Pd", "Pd", "Pd", "Pd", "Pd", "Pd", "Cu", "Cu", "Cu", "Cu", "Cu", "Cu", "Cu", "Cu", "Cu"], "positions_angstrom": [[-8.379, -3.522, 5.5], [-3.515, -3.522, 5.5], [-8.379, -9.148, 5.5], [-13.243, -9.148, 5.5], [-8.644, -0.71, 5.5], [-3.781, -0.71, 5.5], [-8.644, -6.335, 5.5], [-3.781, -6.335, 5.5], [-7.446, -1.902, 6.249], [-2.582, -1.902, 6.249], [-7.446, -7.527, 6.249], [-12.31, -7.527, 6.249], [-9.577, -4.714, 6.249], [-4.713, -4.714, 6.249], [-9.577, -10.34, 6.249], [-4.713, -10.34, 6.249], [-5.938, -3.177, 6.699], [-10.801, -3.177, 6.699], [-5.938, -8.802, 6.699], [-10.801, -8.802, 6.699], [-6.222, -0.364, 6.699], [-1.358, -0.364, 6.699], [-6.222, -5.99, 6.699], [-11.085, -5.99, 6.699], [-8.358, -2.34, 7.858], [-3.494, -2.34, 7.858], [-8.358, -7.965, 7.858], [-3.494, -7.965, 7.858], [-8.666, -5.152, 7.859], [-3.802, -5.152, 7.859], [-8.666, -10.777, 7.859], [-13.53, -10.777, 7.859], [-7.222, -0.769, 8.401], [-2.358, -0.769, 8.401], [-7.222, -6.394, 8.401], [-12.085, -6.394, 8.401], [-4.938, -3.582, 8.402], [-9.802, -3.582, 8.402], [-4.938, -9.207, 8.402], [-9.802, -9.207, 8.402], [-5.816, -1.909, 9.159], [-0.953, -1.909, 9.159], [-5.816, -7.534, 9.159], [-10.68, -7.534, 9.159], [-6.343, -4.721, 9.159], [-11.207, -4.721, 9.159], [-6.343, -10.347, 9.159], [-11.207, -10.347, 9.159], [-8.23, -0.746, 10.205], [-3.362, -0.749, 10.205], [-8.234, -6.368, 10.212], [-3.37, -6.37, 10.212], [-8.784, -3.556, 10.21], [-3.922, -3.561, 10.211], [-8.791, -9.184, 10.208], [-13.653, -9.187, 10.207], [-7.341, -4.678, 10.991], [-2.473, -4.682, 10.996], [-7.341, -10.3, 10.97], [-12.208, -10.297, 10.975], [-9.672, -1.866, 10.982], [-4.804, -1.87, 10.976], [-9.686, -7.491, 10.986], [-4.814, -7.486, 10.983], [-5.894, -0.287, 11.508], [-1.029, -0.283, 11.516], [-5.898, -5.898, 11.524], [-10.77, -5.905, 11.533], [-6.243, -3.102, 11.541], [-1.375, -3.105, 11.534], [-6.262, -8.717, 11.505], [-11.137, -8.709, 11.511], [-8.359, -5.106, 12.632], [-3.495, -5.108, 12.638], [-8.34, -10.744, 12.603], [-13.208, -10.732, 12.619], [-8.64, -2.28, 12.62], [-3.781, -2.3, 12.615], [-8.679, -7.932, 12.622], [-3.812, -7.922, 12.619], [-7.231, -3.522, 13.191], [-2.37, -3.529, 13.189], [-7.227, -9.168, 13.175], [-12.094, -9.157, 13.202], [-4.905, -0.713, 13.17], [-9.77, -0.712, 13.182], [-4.926, -6.356, 13.193], [-9.772, -6.357, 13.192], [-5.946, -4.755, 13.894], [-10.725, -4.702, 13.893], [-5.878, -10.326, 13.808], [-10.743, -10.336, 13.743], [-6.194, -1.915, 13.859], [-1.37, -1.914, 13.809], [-6.29, -7.525, 13.756], [-11.147, -7.528, 13.829], [-18.006, -11.501, 15.675], [-16.279, -7.717, 15.811], [-19.463, -15.376, 15.748], [-15.191, -12.857, 15.783], [-13.542, -9.04, 15.684], [-12.023, -5.173, 15.728], [-10.88, -10.278, 15.811], [-9.165, -6.618, 15.801], [-12.606, -13.973, 15.784], [-17.461, -13.938, 15.806], [-15.765, -10.291, 15.736], [-14.048, -6.595, 15.832], [-14.585, -15.421, 15.586], [-13.086, -11.499, 15.734], [-11.424, -7.686, 15.752], [-20.09, -12.886, 15.726], [-18.398, -9.053, 15.718], [-16.87, -5.188, 15.662], [-18.768, -13.416, 17.86], [-17.075, -9.67, 17.84], [-15.494, -5.896, 17.854], [-16.002, -14.678, 17.829], [-14.437, -10.914, 17.839], [-12.741, -7.173, 17.879], [-11.694, -12.157, 17.845], [-10.077, -8.422, 17.846], [-8.465, -4.657, 17.799], [-16.602, -12.181, 17.824], [-14.915, -8.399, 17.853], [-13.31, -4.665, 17.859], [-13.872, -13.392, 17.896], [-12.262, -9.675, 17.85], [-10.614, -5.911, 17.823], [-19.245, -10.912, 17.865], [-17.624, -7.182, 17.917], [-20.902, -14.669, 17.82], [-17.912, -11.54, 19.959], [-16.291, -7.79, 19.959], [-19.534, -15.291, 19.959], [-15.21, -12.79, 19.959], [-13.589, -9.04, 19.959], [-11.968, -5.29, 19.959], [-10.887, -10.29, 19.959], [-9.266, -6.54, 19.959], [-12.508, -14.04, 19.959], [-17.372, -14.04, 19.959], [-15.751, -10.29, 19.959], [-14.13, -6.54, 19.959], [-14.67, -15.29, 19.959], [-13.049, -11.54, 19.959], [-11.428, -7.79, 19.959], [-20.074, -12.79, 19.959], [-18.453, -9.04, 19.959], [-16.832, -5.29, 19.959], [-18.723, -13.416, 22.056], [-17.102, -9.665, 22.056], [-15.48, -5.915, 22.056], [-16.021, -14.666, 22.056], [-14.4, -10.915, 22.056], [-12.778, -7.165, 22.056], [-11.698, -12.165, 22.056], [-10.076, -8.415, 22.056], [-8.455, -4.665, 22.056], [-16.561, -12.165, 22.056], [-14.94, -8.415, 22.056], [-13.319, -4.665, 22.056], [-13.859, -13.416, 22.056], [-12.238, -9.665, 22.056], [-10.617, -5.915, 22.056], [-19.264, -10.915, 22.056], [-17.642, -7.165, 22.056], [-20.885, -14.666, 22.056]]}, "run_times": ["search of a film's placings with PET-MAD (168 atoms): 64 s on 16 vCPUs (Intel Xeon).", "r²SCAN+rVV10 relaxation of a slab, 5 runs (72 to 168 atoms): 95 to 510 s each on 16 vCPUs (AMD EPYC, Intel Xeon)."]}